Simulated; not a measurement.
{"formula": "CaLa2Y", "space_group": "R-3m", "property": "electric field gradients and quadrupole couplings", "method": {"name": "r²SCAN", "program": "dft", "known_error": "These runs use the DFT code's usual PAW data, as the ground state did."}, "notes": ["The gradients are for atoms at rest. Vzz is the tensor's principal value of largest size. A coupling is the size of eQVzz/h, for the isotope's tabulated quadrupole moment Q (Stone, IAEA, INDC(NDS)-0833, 2021).", "The gradients are those of the magnetic state, whose order, uneven filling of the orbitals or slight distortion can give a site a gradient or an asymmetry that the structure's symmetry forbids. Where it makes a site's atoms differ, the largest is given. An NQR line leaves out the hyperfine field of that order, which would split it."], "caution": "Some of these results are doubtful; see the notes after them.", "values": {"sites": {"Ca": {"Vzz_1e21_V_per_m2": -0.92, "asymmetry": 0.38, "isotope": "43Ca", "quadrupole_coupling_size_MHz": 0.906, "highest_NQR_line_MHz": 0.191}, "La": {"Vzz_1e21_V_per_m2": -2.2, "asymmetry": 0.01, "Vzz_axis": "at 32° to its shortest bond (to Y)", "isotope": "139La", "quadrupole_coupling_size_MHz": 10.9, "highest_NQR_line_MHz": 2.34}, "Y": {"Vzz_1e21_V_per_m2": 2.36, "asymmetry": 0.02}}}, "structure": {"cell": {"a": 3.753, "c": 37.357}, "sites": [["Ca", "3a", 0, 0, 0], ["La", "6c", 0, 0, 0.2463], ["Y", "3b", 0, 0, 0.5]], "relaxed_in": "r²SCAN", "starting_structure": "a calculated one from the Alexandria database"}, "ground_state": {"method": "r²SCAN", "program": "dft", "energy_above_hull_meV_per_atom": null, "magnetic_order": "antiferromagnetic"}, "notes_on_the_results": {"notes": ["At Ca and Y, a coarser mesh of k-points may change the gradient by up to a quarter, or by 0.04 × 10²¹ V/m² where it is small.", "The remaining notes are on the crystal's structure and ground state.", "DFT often gives a metal weak moments that the real one lacks, so this one's may not be real.", "In its magnetic order, a distortion shifts atoms by up to 0.01 Å, which is averaged out in the structure that is given.", "We don't give the energy above the hull, which is in doubt."]}, "run_times": {"this_property": ["r²SCAN single point with electric field gradients (8 atoms, 1,620 k-points, spin-polarised): 5.4 min on 16 vCPUs (Intel Xeon).", "r²SCAN single point with electric field gradients on a coarser k-mesh as a check (8 atoms, 640 k-points, spin-polarised): 3.6 min on 16 vCPUs (Intel Xeon).", "Together these used 2.4 vCPU-hours."]}}